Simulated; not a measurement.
{"formula": "CsYFeS3", "space_group": "P2_1/m", "property": "Bader charges", "method": {"name": "r²SCAN+rVV10, with Bader's analysis of the density", "program": "our DFT code", "known_error": "In our tests on over 100 crystals, our DFT code's and VASP's mean charges of an element differed by 0.01 e in the median, and by about 0.3 e at most, in perchlorates, where our DFT code's match a calculation with all the electrons."}, "notes": ["Sites are numbered by element in the order of the structure's list, and are given only where an element's atoms differ by 0.05 e or more.", "A Bader charge is not an oxidation state: in a salt it's usually smaller, and in an alloy it also counts how the atoms share the space.", "Our own script averages the atoms' charges, and gives any maximum of the density on a bond between two like atoms of a non-metal or metalloid to those atoms.", "The remaining notes are on the crystal's structure and ground state.", "r²SCAN's large moments can open a gap in a chalcogenide or pnictide of Fe, Co or Ni that is really a metal, as FeSe is, though a real gap may also be over twice as wide.", "r²SCAN+rVV10 can choose the wrong magnetic order, or give one to a crystal that really has none.", "r²SCAN puts the magnetic metals Cr, Fe and Co too low in energy beside many of their compounds, so this crystal's energy above the hull may be too high."], "caution": "The crystal's structure or ground state is in some doubt; see the notes after the results.", "structure": {"cell": {"a": 9.381, "b": 3.954, "c": 9.592, "beta": 111.2}, "sites": [["Cs", "2e", 0.2113, 0.25, 0.2393], ["Y", "2e", 0.6663, 0.25, 0.1419], ["Fe", "2e", 0.0747, 0.25, 0.5947], ["S", "2e", 0.1266, 0.25, 0.8478], ["S", "2e", 0.526, 0.25, 0.8428], ["S", "2e", 0.8175, 0.25, 0.4581]], "relaxed_in": "r²SCAN+rVV10", "starting_structure": "a calculated one from the Open Quantum Materials Database"}, "values": {"mean_charges_e": {"Cs": 0.82, "Y": 2.01, "Fe": 0.93, "S": -1.26}, "charges_of_unlike_sites_e": {"S1": -1.28, "S2": -1.37, "S3": -1.12}, "mean_basin_volumes_Å3": {"Cs": 36.4, "Y": 14.3, "Fe": 12.4, "S": 31.9}}, "ground_state": {"method": "r²SCAN+rVV10", "program": "our DFT code", "energy_above_hull_meV_per_atom": 31, "magnetic_order": "antiferromagnetic"}, "notes_on_the_results": {"notes": ["The basins leave out 4% of the cell, where the density is under 0.001 electrons per bohr³.", "The remaining notes are on the crystal's structure and ground state.", "In its magnetic order, a distortion shifts atoms by up to 0.06 Å, which is averaged out in the structure that is given."]}, "run_times": {"this_property": ["Our DFT code, r²SCAN+rVV10 single point with Bader charges (24 atoms, 64 k-points, spin-polarised): 1.8 min on 16 vCPUs (Intel Xeon)."]}}